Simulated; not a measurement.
{"formula": "RbCoH4", "space_group": "C2/m", "property": "band gap", "method": {"name": "HSE06, without phonons or spin–orbit coupling, but for the values that name the coupling", "program": "dft", "known_error": "In our tests on eight compounds of Cr, Fe, Co or Ni without moments, HSE06's gap was always wider than the measured one, by 0.5 to 2.3 eV, about as much as it lay above plain r²SCAN's."}, "notes": ["If this gap lies between the filled and the empty d levels of Co, HSE06 may overstate it, since in pyrite it sets such levels over 1 eV farther apart than GW does (Zhang and Jiang, 2021, Front. Chem. 9, 747972).", "Coordinates of k are in the reciprocal axes of the conventional cell.", "The remaining notes are on the crystal's structure and ground state.", "r²SCAN puts the magnetic metals Cr, Fe and Co too low in energy beside many of their compounds, so this crystal's energy above the hull may be too high."], "values": {"band_gap_eV": 2.19, "gap_type": "direct", "valence_top_at": "zone-boundary point k = (0, 0, 0.5)", "conduction_bottom_at": "zone-boundary point k = (0, 0, 0.5)", "least_direct_gap_eV": 2.19, "band_gap_with_spin_orbit_eV": 2.19}, "structure": {"cell": {"a": 11.977, "b": 5.907, "c": 4.418, "beta": 109.87}, "sites": [["Rb", "4i", 0.1742, 0, 0.1049], ["Co", "4i", 0.4583, 0, 0.7114], ["H", "4g", 0, 0.311, 0], ["H", "4i", 0.3404, 0, 0.7469], ["H", "8j", 0.0873, 0.3339, 0.5597]], "relaxed_in": "r²SCAN", "starting_structure": "a calculated one from the Alexandria database"}, "ground_state": {"method": "r²SCAN", "program": "dft", "energy_above_hull_meV_per_atom": 94, "band_gap_eV": 0.55, "magnetic_order": "none"}, "notes_on_the_results": {"notes": ["Spin–orbit coupling doesn't change the gap in r²SCAN on this structure, and so is taken not to change HSE06's."]}, "run_times": {"this_property": ["HSE06 single point with band energies (12 atoms, 135 k-points, bands at 6 k-points): 20 s on 16 vCPUs (Intel Xeon).", "r²SCAN+SOC single point with band energies (12 atoms, 120 k-points, with a search for the band edges over many further k-points): 6 s on 16 vCPUs (Intel Xeon).", "Together these used 6.9 vCPU-minutes.", "Of these, the runs added for a study of the band edges with spin–orbit coupling (methods run: r²SCAN+SOC) used 96 vCPU-seconds.", "A calculation may also rest on runs that weren't added for it."]}}